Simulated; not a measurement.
{"formula": "NaTlCeCl6", "space_group": "P-31c", "property": "phonon spectrum", "method": {"name": "harmonic phonons by finite displacements in r²SCAN+rVV10", "program": "Our DFT code for the forces and phonopy 4.13 for the interpolation, with our own scripts for the force constants and sums", "known_error": "In our tests of r²SCAN, 11 of 136 crystals with a measured structure had an imaginary mode, and in 7 crystals whose lowest mode was at 20i to 73i cm⁻¹, VASP's lay within 9 cm⁻¹ of it."}, "notes": ["The force constants are from frozen waves at 4 distinct wavevectors, on a superlattice that is at least 14 Å across.", "The LO–TO splitting is from Born charges and ε∞ found by perturbation theory in our DFT code with r²SCAN.", "The optical frequencies at Γ are without the shift of the longitudinal modes.", "The zone's boundary is listed only where a wave doubles the cell.", "The dispersion's lines are in the reciprocal axes of the conventional cell, and run from Γ up to the wave that doubles the primitive cell. A point with * is interpolated, which is least sure for the lowest branches, and can make a real mode imaginary. At ζ = 0 the longitudinal modes have their shift for that direction. A mode with * that lies below the lowest calculated one may be the interpolation's own error.", "A negative frequency is an imaginary one.", "The vibrations are calculated without spin–orbit coupling, which can shift them with such heavy atoms.", "The remaining notes are on the crystal's structure and ground state.", "Without spin–orbit coupling, the gap in r²SCAN+rVV10 of a halide of Tl or Pb is typically about 10% too narrow."], "caution": "Some of these results are doubtful; see the notes after them.", "values": {"has_imaginary_modes": true, "most_imaginary_frequency_cm-1": -13, "most_imaginary_at": "M", "highest_frequency_cm-1": 298, "optical_frequencies_at_gamma_cm-1": [-12, 31, 31, 34, 38, 38, 40, 46, 46, 53, 53, 57, 57, 67, 70, 73, 78, 78, 82, 85, 86, 86, 88, 112, 112, 117, 117, 135, 135, 138, 138, 154, 154, 173, 175, 187, 187, 188, 188, 215, 215, 228, 228, 247, 247, 254, 259, 259, 276, 276, 297], "highest_longitudinal_frequency_at_gamma_cm-1": 298, "frequencies_at_zone_boundary_cm-1": {"M": [-13, -8, 3, 26, 29, 31, 31, 31, 34, 37, 45, 47, 52, 55, 64, 64, 64, 68, 72, 80, 86, 88, 88, 90, 95, 97, 102, 104, 110, 112, 126, 128, 137, 139, 159, 162, 172, 172, 188, 188, 194, 196, 220, 221, 230, 238, 255, 256, 259, 264, 264, 277, 277, 287], "L": [14, 14, 19, 19, 20, 20, 30, 30, 35, 35, 48, 48, 53, 53, 64, 64, 66, 66, 74, 74, 86, 86, 91, 91, 96, 96, 103, 103, 111, 111, 127, 127, 138, 138, 161, 161, 172, 172, 188, 188, 195, 195, 223, 223, 231, 231, 254, 254, 259, 259, 277, 277, 278, 278], "A": [19, 19, 19, 19, 22, 22, 27, 27, 47, 47, 47, 47, 52, 52, 52, 52, 70, 70, 78, 78, 82, 82, 82, 82, 90, 90, 115, 115, 115, 115, 136, 136, 136, 136, 154, 154, 175, 175, 188, 188, 188, 188, 221, 221, 221, 221, 254, 254, 254, 254, 276, 276, 297, 297]}, "dispersion_cm-1": {"(ζ, 0, 0)": {"ζ = 0": [-12, 0, 0, 0, 31, 32, 34, 38, 38, 40, 46, 46, 53, 57, 57, 59, 67, 70, 73, 78, 79, 82, 85, 86, 86, 88, 112, 115, 117, 117, 135, 135, 138, 138, 154, 154, 173, 175, 187, 188, 188, 195, 215, 219, 228, 228, 247, 254, 259, 259, 276, 276, 290, 297], "ζ = 1/4*": [-16, 14, 17, 24, 27, 30, 31, 33, 34, 42, 47, 48, 51, 54, 56, 61, 65, 68, 72, 80, 84, 85, 87, 89, 89, 93, 110, 112, 112, 114, 129, 131, 136, 138, 157, 159, 172, 173, 188, 188, 191, 196, 220, 222, 227, 229, 252, 255, 259, 262, 276, 277, 282, 288], "ζ = 7/24*": [-16, 12, 16, 26, 27, 31, 31, 32, 35, 40, 46, 47, 51, 55, 56, 63, 64, 68, 72, 80, 85, 86, 88, 89, 90, 94, 108, 111, 112, 113, 128, 130, 137, 138, 158, 160, 172, 173, 188, 188, 192, 196, 220, 222, 228, 229, 252, 257, 259, 263, 276, 277, 277, 288], "ζ = 1/2": [-13, -8, 3, 26, 29, 31, 31, 31, 34, 37, 45, 47, 52, 55, 64, 64, 64, 68, 72, 80, 86, 88, 88, 90, 95, 97, 102, 104, 110, 112, 126, 128, 137, 139, 159, 162, 172, 172, 188, 188, 194, 196, 220, 221, 230, 238, 255, 256, 259, 264, 264, 277, 277, 287]}, "(ζ, ζ, 0)": {"ζ = 0": [-12, 0, 0, 0, 31, 32, 34, 38, 38, 40, 46, 46, 53, 57, 57, 59, 67, 70, 73, 78, 79, 82, 85, 86, 86, 88, 112, 115, 117, 117, 135, 135, 138, 138, 154, 154, 173, 175, 187, 188, 188, 195, 215, 219, 228, 228, 247, 254, 259, 259, 276, 276, 290, 297], "ζ = 1/3*": [13, 13, 24, 26, 26, 28, 29, 29, 36, 36, 38, 42, 49, 56, 64, 64, 67, 67, 78, 78, 87, 87, 87, 89, 97, 97, 105, 107, 107, 108, 123, 123, 139, 141, 161, 161, 172, 172, 189, 190, 194, 194, 218, 228, 228, 231, 254, 254, 262, 269, 269, 276, 278, 278], "ζ = 1/2": [-13, -8, 3, 26, 29, 31, 31, 31, 34, 37, 45, 47, 52, 55, 64, 64, 64, 68, 72, 80, 86, 88, 88, 90, 95, 97, 102, 104, 110, 112, 126, 128, 137, 139, 159, 162, 172, 172, 188, 188, 194, 196, 220, 221, 230, 238, 255, 256, 259, 264, 264, 277, 277, 287]}, "(0, 0, ζ)": {"ζ = 0": [0, 0, 0, 3, 31, 31, 34, 38, 38, 40, 46, 46, 53, 53, 57, 57, 67, 73, 74, 78, 78, 82, 86, 86, 88, 91, 112, 112, 117, 117, 135, 135, 138, 138, 154, 154, 175, 175, 187, 187, 188, 188, 215, 215, 228, 228, 247, 247, 259, 259, 276, 276, 297, 298], "ζ = 1/4*": [10, 10, 12, 14, 27, 27, 31, 36, 41, 41, 47, 47, 53, 53, 55, 55, 68, 73, 75, 79, 79, 81, 85, 85, 89, 90, 113, 113, 116, 116, 135, 135, 137, 137, 154, 154, 175, 175, 187, 187, 188, 188, 217, 217, 226, 226, 250, 250, 258, 258, 276, 276, 297, 298], "ζ = 1/2": [19, 19, 19, 19, 22, 22, 27, 27, 47, 47, 47, 47, 52, 52, 52, 52, 70, 70, 78, 78, 82, 82, 82, 82, 90, 90, 115, 115, 115, 115, 136, 136, 136, 136, 154, 154, 175, 175, 188, 188, 188, 188, 221, 221, 221, 221, 254, 254, 254, 254, 276, 276, 297, 297]}}, "density_of_states": {"bin_width_cm-1": 20, "percent_of_modes": [4, 12, 9, 10, 11, 7, 7, 2, 5, 7, 1, 6, 6, 7, 2], "percent_imaginary": 1.0}, "mean_frequency_cm-1": null, "zero_point_energy_meV_per_atom": null, "vibrational_entropy_J_per_K_mol_atoms": null, "isochoric_heat_capacity_J_per_K_mol_atoms": null}, "structure": {"cell": {"a": 7.074, "c": 12.886}, "sites": [["Na", "2c", "1/3", "2/3", 0.25], ["Tl", "2b", 0, 0, 0], ["Ce", "2d", "2/3", "1/3", 0.25], ["Cl", "12i", 0.015, 0.3772, 0.6329]], "relaxed_in": "r²SCAN+rVV10", "starting_structure": "a calculated one from the Alexandria database"}, "ground_state": {"method": "r²SCAN+rVV10", "program": "our DFT code", "energy_above_hull_meV_per_atom": 36, "magnetic_order": "none"}, "notes_on_the_results": {"notes": ["There are imaginary modes at 2 of the 4 wavevectors that were calculated. The lowest calculated mode is 13i cm⁻¹ at M. It has 50% of its kinetic energy on Tl, 34% on Cl and 10% on Ce, and moves the atoms mostly perpendicular to c. So the crystal would probably distort at 0 K, unless zero-point motion prevents it. Heat can make such a structure stable, which harmonic phonons can't show.", "The sums over the modes don't count as values, since they need every mode to be real. With every imaginary mode, which is 1.0% of all, taken as a real one of the same size, the sums over the zone give a mean frequency of 127 cm⁻¹, a zero-point energy of 23.5 meV per atom, and at 298 K an entropy of 45.3 and a heat capacity of 23.9 J/(K·mol of atoms). The lowest gap in the spectrum runs from 141 to 154 cm⁻¹."]}, "run_times": {"this_property": ["Our DFT code, r²SCAN+rVV10 single point, 48 runs: from 20 s (18 atoms, 144 k-points) to 3.4 min (36 atoms, 72 k-points) on 16 vCPUs, summing to 77 min.", "Our DFT code, r²SCAN DFPT permittivity and Born charges with their ground state (18 atoms, 48 k-points, 360-point k-mesh for the field's response in a reduced basis): 15 min on 16 vCPUs (Intel Xeon).", "phonopy, phonon spectrum and thermal properties from given force constants (18 atoms): 4 s on 4 vCPUs (AMD EPYC).", "phonopy, phonon density of states from given force constants (18 atoms): 3 s on 4 vCPUs (AMD EPYC).", "phonopy, phonon dispersion from given force constants (18 atoms): 2 s on 4 vCPUs (AMD EPYC).", "Together these used 25 vCPU-hours."]}}